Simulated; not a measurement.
{"formula": "Ni2P2O7", "space_group": "P2_1/c", "property": "lattice thermal conductivity", "of": {"temperature_K": 300}, "method": {"name": "the phonons' Boltzmann equation with three-phonon, four-phonon and isotope scattering but none by spins, and wave-like tunnelling between branches, on forces from r²SCAN+U", "program": "The DFT code, phono3py 4.13 and FourPhonon 1.3, with our own scripts for the force constants", "known_error": "In our test of r²SCAN near 300 K on 44 crystals that are bonded in three dimensions, it lay typically 13% above single crystals' measured values and 50% above polycrystals', and one in ten was off by a factor of 2. None of those was a metal or a magnet, or held hydrogen."}, "notes": ["The conductivity is a mean over directions, for the perfect lattice as it is at 0 K, whether or not that survives to this temperature.", "The force constants were fitted to the forces in 70 randomly displaced supercells, with Born charges found by perturbation theory with PBEsol+U, on the crystal as relaxed in that, with a U of 6.2 eV on Ni.", "The forces are those of the antiferromagnetic state that was calculated, at 0 K. Heat that the spins carry is left out, and so is their scattering of phonons. That scattering would lower the lattice's part, above all where the spins are disordered. In our test at 300 K, MnF₂, MnO and MnTe, and NiO and Fe₂O₃ with a U, came out at 0.7 to 1.4 times their measured conductivities, but Cr₂O₃ at 3.4 times.", "The strongest bonds set the cubic forces' share, which says little of a loosely held atom.", "The carriers' medians are weighted by the heat that each mode carries, and that of the free path needn't be the product of the other two. These medians follow whichever modes still carry the heat, so more scattering can raise them.", "Branches are counted from the lowest at each wavevector.", "The phonons' mesh has 315 wavevectors, and a listed mode's share of the heat is that of all its equivalent wavevectors together. The modes nearest Γ also stand for the longer waves that the mesh misses, so their shares, and those of the lowest frequencies, depend on the mesh. The four-phonon rates are sampled at random, so the lifetime and share of a mode that is scattered mostly that way can be far off.", "Tunnelling between branches is in the conductivity, and is left out of the shares of the heat and of the medians.", "An element's sites are numbered in the order in which the structure lists them.", "The heat capacity and the diffusivity too are the vibrations' alone.", "Wavevectors q are in the reciprocal axes of the conventional cell.", "The remaining notes are on the crystal's structure and ground state.", "In our tests on oxides of divalent Mn or Ni, the gap in r²SCAN with a U was mostly too narrow, by up to 1.8 eV.", "r²SCAN+U can choose the wrong magnetic order, or give one to a crystal that really has none."], "structure": {"cell": {"a": 4.474, "b": 9.902, "c": 5.209, "beta": 97.39}, "sites": [["Ni", "4e", 0.4031, 0.1565, 0.5818], ["P", "4e", 0.1426, 0.6119, 0.3428], ["O", "2a", 0, 0, 0], ["O", "4e", 0.1165, 0.2046, 0.2605], ["O", "4e", 0.2864, 0.5425, 0.1271], ["O", "4e", 0.3817, 0.6788, 0.5369]], "relaxed_in": "r²SCAN+U (U = 2.4 eV on Ni)", "starting_structure": "a measured one from the Crystallography Open Database"}, "values": {"conductivity_W_per_m_K": 3.5, "conductivity_by_axis_W_per_m_K": {"a": 3.8, "b": 3.5, "c": 3.2}, "principal_conductivities_W_per_m_K": [3.2, 3.5, 3.9], "isotopically_pure_conductivity_W_per_m_K": 3.6, "conductivity_in_100_nm_grains_W_per_m_K": 2.7, "conductivity_by_axis_within_one_100_nm_grain_W_per_m_K": {"a": 2.9, "b": 2.4, "c": 2.7}, "frequency_below_which_heat_is_carried_in_100_nm_grains_cm-1": {"50%": 82, "90%": 237}, "percent_of_heat_by_the_lowest_three_branches_in_100_nm_grains": 59, "lattice_thermal_diffusivity_mm2_per_s": 1.4, "isochoric_heat_capacity_MJ_per_m3_K": 2.61, "heat_carriers": {"median_free_path_nm": 23, "median_speed_km_per_s": 3.6, "median_lifetime_ps": 5.1, "percent_of_heat_capacity_that_carries_half_the_heat": 0.57}, "frequency_below_which_heat_is_carried_cm-1": {"50%": 70, "90%": 209}, "percent_of_heat_by_frequency_cm-1": {"0 to 50": 28, "50 to 100": 42, "100 to 150": 10, "150 to 200": 9, "200 to 250": 5, "250 to 300": 2, "over 300": 4}, "percent_of_heat_by_branch": {"1": 34, "2": 20, "3": 16, "4": 3, "5": 2, "6": 1, "7 to 66": 24}, "modes_that_carry_the_most_heat": [{"branch": 1, "at": "q = (0, 1/5, 0)", "equivalent_wavevectors": 2, "frequency_cm-1": 28, "speed_km_per_s": 4.1, "lifetime_ps": 110, "percent_of_heat": 9.3}, {"branch": 3, "at": "q = (1/9, 0, 0)", "equivalent_wavevectors": 2, "frequency_cm-1": 60, "speed_km_per_s": 7.0, "lifetime_ps": 15, "percent_of_heat": 5.0}, {"branch": 1, "at": "q = (1/9, 1/5, 0)", "equivalent_wavevectors": 4, "frequency_cm-1": 39, "speed_km_per_s": 3.6, "lifetime_ps": 24, "percent_of_heat": 3.4}, {"branch": 2, "at": "q = (1/9, 0, 1/7)", "equivalent_wavevectors": 2, "frequency_cm-1": 54, "speed_km_per_s": 4.0, "lifetime_ps": 30, "percent_of_heat": 2.6}, {"branch": 3, "at": "q = (0, 1/5, 0)", "equivalent_wavevectors": 2, "frequency_cm-1": 46, "speed_km_per_s": 6.4, "lifetime_ps": 11, "percent_of_heat": 2.3}, {"branch": 1, "at": "q = (0, 0, 1/7)", "equivalent_wavevectors": 2, "frequency_cm-1": 39, "speed_km_per_s": 4.2, "lifetime_ps": 15, "percent_of_heat": 2.1}, {"branch": 1, "at": "q = (1/9, 0, −1/7)", "equivalent_wavevectors": 2, "frequency_cm-1": 41, "speed_km_per_s": 3.5, "lifetime_ps": 22, "percent_of_heat": 1.9}, {"branch": 3, "at": "q = (0, 1/5, 1/7)", "equivalent_wavevectors": 4, "frequency_cm-1": 80, "speed_km_per_s": 6.3, "lifetime_ps": 3.7, "percent_of_heat": 1.8}], "heat_capacity_weighted_anharmonic_linewidth_percent_of_frequency": 3.1, "cubic_forces_at_classical_thermal_displacements_percent_of_harmonic": 13, "four_phonon_percent_of_heat_carrying_phonons_scattering": 18, "tunnelling_percent_of_conductivity": 12}, "ground_state": {"method": "r²SCAN+U", "program": "dft", "energy_above_hull_meV_per_atom": 0, "magnetic_order": "antiferromagnetic"}, "notes_on_the_results": {"notes": ["The direction of the lowest principal value lies 20° from c.", "The conductivity would be 29% higher without four-phonon scattering, and unchanged in the relaxation-time approximation.", "Our own correction for the longest sound waves, which phono3py's mesh samples poorly, gives 15% of the conductivity.", "The grains' walls are taken to scatter every phonon. The conductivity in grains includes 0.43 W/(m K) of tunnelling, which was calculated again with the walls' scattering added to the modes' widths. The values by axis within one grain include tunnelling.", "Tunnelling isn't calculated again for the mean values without four-phonon scattering and with one isotope of each element, but is held at 0.43 W/(m K).", "By the fitted force constants, the lowest optical mode at Γ is 98 cm⁻¹, with 70% of its kinetic energy on O (47% on O1 and 19% on O3), 15% on Ni and 15% on P; and the lowest mode of the waves that double the cell, at q = (0, 1/2, 0), is 66 cm⁻¹, with 47% of its kinetic energy on Ni, 35% on O (12% on O2 and 12% on O4) and 18% on P. A mode can be low because its atoms are heavy, so these shares needn't show which atom is held most loosely.", "A separate calculation of its harmonic spectrum, by frozen waves, found no imaginary mode at its own wavevectors."]}, "run_times": {"this_property": ["Drawing of randomly displaced supercells: 3 s on 4 vCPUs (AMD EPYC).", "r²SCAN+U single point, 55 runs (spin-polarised): from 34 s (66 atoms, 2×2×2 k-mesh) to 7.0 min (88 atoms, 2×2×2 k-mesh) on 4 vCPUs, summing to 1.9 h.", "r²SCAN+U single point, 14 runs (spin-polarised): from 16 s (66 atoms, 6 k-points) to 69 s (110 atoms, 2×2×2 k-mesh) on 16 vCPUs (AMD EPYC), summing to 9.3 min.", "r²SCAN+U single point, 5 runs (spin-polarised): from 3 s (88 atoms, 2×2×2 k-mesh) to 4 s (110 atoms, 6 k-points) on one H100 GPU, summing to 19 s.", "PBEsol+U single point (22 atoms, 48 k-points, spin-polarised): 28 s on 4 vCPUs (Intel Xeon Platinum 8488C).", "PBEsol+U single point (22 atoms, 168 k-points, spin-polarised): 25 s on 16 vCPUs (AMD EPYC).", "PBEsol+U relaxation (22 atoms, 48 k-points, spin-polarised, 5 steps): 28 s on 4 vCPUs (AMD EPYC 9R45).", "PBEsol+U single point with band energies, 2 runs (22 atoms, 168 k-points, spin-polarised): 68 s (bands at 41 k-points) and 2.9 min (bands at 112 k-points) on 4 vCPUs.", "PBEsol+U single point with band energies (22 atoms, 168 k-points, bands at 10 k-points, spin-polarised): 27 s on 16 vCPUs (AMD EPYC).", "PBEsol+U DFPT permittivity and Born charges with their ground state (22 atoms, 48 k-points, 192-point k-mesh for the field's response in a reduced basis, spin-polarised): 3.5 min on 16 vCPUs (AMD EPYC).", "phono3py and FourPhonon, phonon Boltzmann transport with three-phonon scattering and randomly sampled four-phonon processes, after a fit of force constants to given forces (22 atoms, 315 three-phonon q-points): 9.2 min on 16 vCPUs (Intel Xeon).", "Together these used 14 vCPU-hours and 19 s of an H100."]}}